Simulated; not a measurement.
{"defect": "O in place of C", "place": "2.0 Å inside the electrode from interface 1", "stack": "amorphous HfO₂ between Ti₃AlC(001) electrodes", "series": ["O in place of C, in a stack of amorphous HfO₂ between Ti₃AlC(001) electrodes, by its depth", "The electrode's outermost C site at interface 1, in a stack of amorphous HfO₂ between Ti₃AlC(001) electrodes, by what takes it"], "model": "The clean cell has 285 atoms and an area of 139 Å², with sides of 11.8 and 11.8 Å. It repeats the electrode and the oxide with no vacuum, so it's a shorted capacitor with two interfaces, whose outer planes of metal are 18.5 Å apart. The electrode is 5 atomic planes of cubic antiperovskite Ti₃AlC(001), ending in its planes of Ti and Al, as a stand-in for TiAlC. It has r²SCAN's lattice. The oxide has its exact formula, with no further oxygen for the electrode. So thin a glass lies partly in layers along the electrodes. The learned potential PET-MAD melted the oxide and cooled it over 19 ps to its bulk's density, with springs that kept the electrode whole and the layers from mixing. r²SCAN took the lowest of 3 such stacks, tried 14 local disturbances on it (none of the last round lowered it by over 0.06 eV), and relaxed its atoms and period. It is one model, and a real interface has many structures. A barrier comes from a straight line through the oxide's inner potentials, extended towards the metal, though in a glass they can bend. ", "method": "Plane-wave PAW DFT, with waves that fade out about a cutoff of 510 eV and end at 561, a shifted 2×2×1 k-mesh and 0.2 eV of Gaussian smearing, extrapolated to none. The meta-GGA r²SCAN relaxed all the atoms. The screened hybrid HSE06, the meta-GGA LAK and the GGA PBEsol are single points on its structures. Each functional's last run had a search for lower electronic states, and a free spin unless a note says otherwise. A hybrid gives the oxide the widest gap of these, and is the least suited to the metal. The learned potential PET-MAD relaxed 11 starts at this site. r²SCAN relaxed 1 of the resulting forms. Before r²SCAN's lowest form was chosen, another learned potential relaxed 64 distortions of the best so far, which gave no new form to try. The lattice is the clean stack's. Every formation energy includes r²SCAN's step to a 4×4×1 mesh, which is −0.01 eV. The oxide's band edges are its bulk's in the same functional, lined up by the potential at its inner atoms. A glass's lie in the tails of its bands. The cell is neutral, so any charge on the defect comes from the electrodes, whose Fermi level sets it. Every value is for this cell's 7.2 × 10¹³ defects per cm², with no correction to a lone defect. Inside the oxide that density favours smaller charges, lowers a positive defect's levels and raises a negative one's. No value has vibrations or temperature.", "known_errors": "Against 10 measured barriers for electrons, in stacks with stoichiometric interfaces, HSE06 was 1.34 eV off on average (42% of their size), mostly too low. That failed our check, as it did no better between like cases than predicting no change. Against 8 measured barriers for electrons, in stacks with oxidised interfaces, HSE06 was 0.80 eV off on average (25% of their size), mostly too low. That failed our check, as it did no better between like cases than predicting no change. A defect's shift of the barrier had the measured sign in 9 of 9 cases in HSE06, as a median over sites, though 7 of those medians were under 0.1 eV. No formation energy or size of a shift was checked. Where this model's barriers differ from a real gate's, a defect inside the oxide can take another charge there, and its energy differs by about its charge times that. In r²SCAN, doubling the cell's area (at one k-point) lowered the formation energies of charged defects inside the oxide by 0.07 to 0.21 eV in HfO₂ (four cases, averaging 3.5% of their mean size) and by 0.4 to 0.5 eV in SiO₂ (three, 23%). It moved two in amorphous Al₂O₃ by −0.1 and +0.7 eV, the second of which had rebuilt the small cell's glass, and two at an interface by up to 0.06 eV. A harder search, from other random starts, agreed within 0.02 eV in 22 of 23 sampled cases, and lowered one O vacancy in a glass by 1.4 eV (23%). Both used only PET-MAD. Further starts from another learned potential lowered 5 of 50 cases by over 0.1 eV, by a median of 0.4 eV (19%) and up to 4.8, and the method says whether this case had those. No search annealed, so a lower form can still be missed, above all in a glass.", "notes": ["In r²SCAN and PBEsol the oxide's inner atoms hold a little charge at the Fermi level, in the tails of the electrode's states or in states of their own.", "With a free spin HSE06 makes a false magnet of this electrode (0.10 μB on its average atom), so its values here have no spin."], "conventions": "A formation energy exchanges atoms with O₂ molecules and graphite. A solid element has its r²SCAN structure and no spin. Edges and peaks count from the Fermi level, and the near atoms' places from the defect, with z rising through the oxide from interface 1 to 2. The barrier runs from the Fermi level to the oxide's conduction edge. The bands' shift fades towards a far electrode because the two are shorted. The barrier's shift follows that of the bands back to the nearer interface, and a positive one raises the electrode's effective work function.", "the_site_in_the_clean_stack_in_r²SCAN": [{"atom": "C66", "bonds_angstrom": ["Ti 2.07", "Ti 2.08", "Ti 2.09", "Ti 2.09", "Ti 2.11", "Ti 2.14"], "bader_charge": -2.33}], "formation_energy_eV": {"HSE06": -2.86, "LAK": -3.31, "r²SCAN": -3.34, "PBEsol": -3.38}, "electron_barrier_of_the_clean_interface_eV": {"HSE06": 1.19, "LAK": 0.94, "r²SCAN": 0.91, "PBEsol": 0.75}, "shift_of_that_barrier_eV": {"HSE06": -0.01, "LAK": 0.0, "r²SCAN": -0.01, "PBEsol": -0.01}, "agreement_of_the_functionals": {"formation_energy": "the same sign in all, with a spread of 0.52 eV, or 16% of its mean size", "shift_of_the_barrier": "within 0.02 eV of zero in all, with a spread of 0.01 eV"}, "relaxed_structure": {"r²SCAN": {"bonds_angstrom": {"O286": {"Ti78": 2.06, "Ti77": 2.07, "Ti65": 2.08, "Ti75": 2.08, "Ti46": 2.1, "Ti86": 2.15}}, "largest_move_of_a_host_atom_angstrom": {"within 5 Å": 0.07, "beyond": 0.03}, "near_atoms_angstrom": {"O286": [0.0, 0.0, 0.0], "Ti78": [-1.42, -1.48, -0.16], "Ti77": [1.52, -1.41, 0.09], "Ti65": [1.45, 1.49, 0.17], "Ti75": [-1.46, 1.49, -0.04], "Ti46": [0.17, 0.07, -2.09], "Ti86": [-0.3, -0.12, 2.13], "Al91": [-0.04, 2.78, 2.05], "Al93": [-3.0, 0.07, 1.77], "Al85": [2.85, 0.1, 2.07], "Al94": [0.1, -3.09, 1.8], "Al51": [0.0, 2.94, -2.07], "Al53": [-2.95, 0.01, -2.07], "Al54": [0.03, -2.95, -2.08], "Al45": [2.97, 0.05, -2.09], "O218": [-0.27, -0.91, 3.95], "C80": [-2.92, -2.91, 0.02]}}}, "electrons": {"HSE06": {"oxide_edges_nearest_the_defect_in_the_clean_stack_eV": {"valence": -4.36, "conduction": 1.19}, "bader_charges": {"O286": -1.6, "Ti78": 1.1, "Ti77": 1.07, "Ti65": 1.06, "Ti75": 1.08, "Ti46": 1.06, "Ti86": 1.22}, "their_changes_from_the_clean_stack": {"Ti78": -0.13, "Ti77": -0.15, "Ti65": -0.14, "Ti75": -0.14, "Ti46": -0.16, "Ti86": -0.17}, "shift_of_the_oxide's_bands_eV_by_distance_from_that_interface": {"4 Å": -0.01, "6 Å": 0.0, "9 Å": -0.01, "12 Å": 0.0, "14 Å": 0.0}}, "LAK": {"oxide_edges_nearest_the_defect_in_the_clean_stack_eV": {"valence": -3.65, "conduction": 0.94}, "bader_charges": {"O286": -1.55, "Ti78": 1.24, "Ti77": 1.23, "Ti65": 1.21, "Ti75": 1.24, "Ti46": 1.21, "Ti86": 1.31}, "their_changes_from_the_clean_stack": {"Ti78": -0.14, "Ti77": -0.15, "Ti65": -0.14, "Ti75": -0.14, "Ti46": -0.15, "Ti86": -0.17}, "spin_on_the_near_atoms_muB": 0.32, "shift_of_the_oxide's_bands_eV_by_distance_from_that_interface": {"4 Å": 0.0, "6 Å": 0.0, "9 Å": 0.0, "12 Å": 0.0, "14 Å": 0.0}}, "r²SCAN": {"oxide_edges_nearest_the_defect_in_the_clean_stack_eV": {"valence": -3.54, "conduction": 0.91}, "bader_charges": {"O286": -1.54, "Ti78": 1.11, "Ti77": 1.09, "Ti65": 1.07, "Ti75": 1.1, "Ti46": 1.08, "Ti86": 1.22}, "their_changes_from_the_clean_stack": {"Ti78": -0.13, "Ti77": -0.14, "Ti65": -0.13, "Ti75": -0.13, "Ti46": -0.14, "Ti86": -0.16}, "spin_on_the_near_atoms_muB": 0.21, "shift_of_the_oxide's_bands_eV_by_distance_from_that_interface": {"4 Å": 0.0, "6 Å": 0.0, "9 Å": 0.0, "12 Å": 0.0, "14 Å": 0.0}}, "PBEsol": {"oxide_edges_nearest_the_defect_in_the_clean_stack_eV": {"valence": -3.14, "conduction": 0.75}, "bader_charges": {"O286": -1.51, "Ti78": 0.96, "Ti77": 0.94, "Ti65": 0.92, "Ti75": 0.94, "Ti46": 0.94, "Ti86": 1.12}, "their_changes_from_the_clean_stack": {"Ti78": -0.11, "Ti77": -0.12, "Ti65": -0.12, "Ti75": -0.11, "Ti46": -0.12, "Ti86": -0.14}, "spin_on_the_near_atoms_muB": 0.0, "shift_of_the_oxide's_bands_eV_by_distance_from_that_interface": {"4 Å": -0.01, "6 Å": -0.01, "9 Å": 0.0, "12 Å": 0.0, "14 Å": 0.0}}}, "run_times": ["search of the defect's forms with the learned potential PET-MAD (285 atoms): 180 s on 16 vCPUs (Intel Xeon).", "relaxation with r²SCAN (285 atoms): 162 s on 16 vCPUs (AMD EPYC).", "single point with r²SCAN, 3 runs (285 atoms): 2,310 to 4,754 s each on 32 vCPUs (AMD EPYC, Intel Xeon).", "relaxation with r²SCAN, 2 runs (285 atoms): 1,094 to 1,624 s each on 32 vCPUs (AMD EPYC).", "relaxations with a learned potential, and not DFT (285 atoms): 9 s on one shared H100.", "single point with r²SCAN, 2 runs (285 atoms): 127 to 148 s each on one H200.", "single point with HSE06, 3 runs (285 atoms): 104 to 978 s each on one H200.", "single point with LAK, 2 runs (285 atoms): 2,694 to 3,416 s each on 32 vCPUs (AMD EPYC).", "single point with PBEsol, 2 runs (285 atoms): 959 to 1,201 s each on 32 vCPUs (Intel Xeon)."]}